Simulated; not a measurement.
{"formula": "C24H18N4O6PdS2", "space_group": "P-1", "property": "orbital make-up of the electronic states", "method": {"name": "r²SCAN+rVV10, with Löwdin's projections of the states", "program": "our DFT code", "known_error": "In our tests on 61 crystals, our DFT code and VASP agreed within 0.05 eV on a centre and 1 point on a share nine times in ten, but another choice of orbitals often changes a share by 10 to 60% of itself, and typically moves a centre by 0.1 eV, or by 0.3 for an early metal's d and 0.7 for a metal's p."}, "notes": ["Our DFT code projects the states on free atoms' orbitals, made orthogonal by Löwdin's method, and our own script averages over energy, so counts and shares are approximate.", "A shell's centre is the mean energy of the middle 80% of its filled states, over all its element's atoms, and its marks are the means around their 10% and 90% points. Its count includes its share of the bonds, so a formally empty shell has one too.", "Energies are from the valence-band top, and states are counted down to −12 eV. A shell may have gaps between its marks, so its centre is a mean and needn't be a level. Weight in a distant band can pull a mark far out, and the centre too.", "The shares of the highest filled and the lowest empty state are means over any states that are degenerate with them. Those within 0.3 eV can differ, since a flatter band nearby can outweigh that state.", "The rest of the states lies in shells that aren't named, such as most elements' outer s, or in no orbital, as between the atoms. Most metals' empty p shells aren't projected on, so their neighbours' counts and shares take in part of that weight.", "The remaining notes are on the crystal's structure and ground state.", "In a crystal of molecules, the gap in r²SCAN+rVV10 was typically 35 to 45% narrower than by G₀W₀ in our tests."], "caution": "Some of these results are doubtful; see the notes after them.", "values": {"filled_shells": {"N 2p": {"electrons_per_atom": 3.8, "centre_eV": -4.79, "lower_mark_eV": -10.3, "upper_mark_eV": -0.8}, "H 1s": {"electrons_per_atom": 0.7, "centre_eV": -5.81, "lower_mark_eV": -10.1, "upper_mark_eV": -3.2}, "Pd 4d": {"electrons_per_atom": 8.7, "centre_eV": -1.63, "lower_mark_eV": -5.5, "upper_mark_eV": -0.2}, "C 2p": {"electrons_per_atom": 2.8, "centre_eV": -4.87, "lower_mark_eV": -9.9, "upper_mark_eV": -1.2}, "O 2p": {"electrons_per_atom": 4.8, "centre_eV": -3.2, "lower_mark_eV": -6.6, "upper_mark_eV": -0.7}, "S 3p": {"electrons_per_atom": 1.7, "centre_eV": -7.33, "lower_mark_eV": -11.0, "upper_mark_eV": -4.0}}, "shares_within_0.3_eV_of_the_valence_band_top_percent": {"Pd 4d": 39, "N 2p": 24, "O 2p": 21, "C 2p": 10, "the rest": 5}, "shares_within_0.3_eV_of_the_conduction_band_bottom_percent": {"C 2p": 50, "N 2p": 18, "Pd 4d": 15, "O 2p": 6, "S 3p": 1, "H 1s": 1, "the rest": 9}, "shares_of_the_highest_filled_state_percent": {"N 2p": 36, "Pd 4d": 27, "O 2p": 23, "C 2p": 12, "the rest": 1}, "shares_of_the_lowest_empty_state_percent": {"C 2p": 74, "O 2p": 15, "N 2p": 4, "S 3p": 2, "the rest": 4}}, "structure": {"cell": {"a": 8.027, "b": 8.139, "c": 9.792, "alpha": 89.77, "beta": 74.79, "gamma": 73.15}, "sites": [["N", "2i", 0.1297, 0.7888, 0.0806], ["N", "2i", 0.2102, 0.9469, 0.823], ["H", "2i", 0.0737, 0.3221, 0.9093], ["H", "2i", 0.0713, 0.1932, 0.5406], ["H", "2i", 0.0857, 0.4067, 0.1818], ["H", "2i", 0.1873, 0.3859, 0.6618], ["H", "2i", 0.271, 0.0039, 0.3286], ["H", "2i", 0.3447, 0.8842, 0.0747], ["H", "2i", 0.3873, 0.3808, 0.2223], ["H", "2i", 0.4977, 0.6088, 0.4266], ["H", "2i", 0.482, 0.3732, 0.8328], ["Pd", "1a", 0, 0, 0], ["C", "2i", 0.0578, 0.6587, 0.1092], ["C", "2i", 0.1475, 0.5095, 0.1601], ["C", "2i", 0.2095, 0.1958, 0.5005], ["C", "2i", 0.2744, 0.3035, 0.5689], ["C", "2i", 0.2916, 0.7765, 0.1011], ["C", "2i", 0.3144, 0.4962, 0.1828], ["C", "2i", 0.3212, 0.089, 0.3804], ["C", "2i", 0.3627, 0.9981, 0.8014], ["C", "2i", 0.3873, 0.6318, 0.1532], ["C", "2i", 0.442, 0.7932, 0.6029], ["C", "2i", 0.4518, 0.3091, 0.5188], ["C", "2i", 0.497, 0.0962, 0.3285], ["O", "2i", 0.0885, 0.8598, 0.6287], ["O", "2i", 0.2301, 0.6363, 0.7667], ["O", "2i", 0.3802, 0.1056, 0.8795], ["S", "2i", 0.224, 0.7986, 0.7037]], "relaxed_in": "r²SCAN+rVV10", "starting_structure": "a measured one from the Crystallography Open Database"}, "ground_state": {"method": "r²SCAN+rVV10", "program": "our DFT code", "energy_above_hull_meV_per_atom": 277, "magnetic_order": "none"}, "notes_on_the_results": {"notes": ["What a shell has below the lowest energy that is counted, as in the 2s bands of N, O and F, is left out, so its count can be short. That limit may run through a band here, so the marks and centres of N 2p, H 1s and S 3p may depend on it."]}, "run_times": {"this_property": ["Our DFT code, r²SCAN+rVV10 single point with density of states (55 atoms, 48 k-points, 336-point k-mesh for the density of states): 3.5 min on 16 vCPUs (Intel Xeon)."]}}